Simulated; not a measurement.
{"material": "amorphous SiO₂/largely crystalline HfO₂ with an oxide layer of 75% B and 25% Lu", "family": "dipole layers between amorphous silica and largely crystalline hafnia", "design": {"dopant": "Lu", "codopant": "B", "share": 75}, "added_cations_1e14_per_cm2": {"B": 5.44, "Lu": 1.81}, "method": "Learned potentials made this structure. NEP89 quenched the two films, and PET-MAD relaxed them, and then, with every mass set to 25 u, melted the middle of the stack at 5000 K, held it at 3200 K for 4.5 ps, cooled it to 1400 K in 9 ps and then to 100 K, and relaxed it. r²SCAN at 500 eV (PAW, Γ point, dipole correction) then relaxed it for up to 12 steps, towards 0.12 eV/Å. Atoms tagged 0 stayed where the potentials put them, and those tagged 2 moved as one body. The undoped stacks' and crystalline oxides' values were calculated beforehand in the DFT code, with the same PAW files. A threshold shift is the vacuum step of a blank, which is the same stack with a layer of HfO₂, less this stack's.", "check_against_measurements": "This method missed its check: for six elements, differences between mean shifts were 0.32 V off, where 0.25 was allowed and predicting no change gives 0.44. That supports a large change's direction, and not its size. The other quantities are unchecked. No measured shift was compared for B. No measured shift was compared for Lu.", "limits": "There is no silicon channel, gate metal or fixed charge, and the layer was put at the interface by hand. The potentials have no explicit long-range electrostatics. PET-MAD's energies favour large dipoles more than r²SCAN's do, so it probably exaggerates differences between layers. The slab's free faces can set its gap. The melt's height is fixed by an assumed volume for each oxide, which the added thickness mostly repeats.", "note": "This is one small glass. Its step scatters from glass to glass by 0.6 to 1.2 V, depending on the layer, so only the mean of many is a prediction. A state's shares are as the DFT code divides it among the atoms, and another division would give other shares.", "zero_of_the_shifts": "The blank only adds HfO₂ to HfO₂, which should shift nothing, yet its vacuum step lies 0.26 ± 0.05 V from that of the stack with no layer, for an unknown cause. So the zero of these shifts is unsure by about that much, and those from the blank were mostly more negative than the measured ones. This layer's mean shift is negative from the blank and positive from the stack with no layer, so the calculation doesn't show which way it moves a threshold.", "threshold_shift_of_all_cells_V": {"mean": -0.133, "standard_error": 0.079, "cells": 128, "mean_from_the_stack_with_no_layer": 0.132}, "r2SCAN": {"vacuum_step_hafnia_less_silica_eV": -0.887, "slab_gap_eV": 4.474, "highest_filled_state_shares": {"Si": 0.0, "O": 0.95, "Hf": 0.05, "B": 0.0, "Lu": 0.0}, "lowest_empty_state_shares": {"Si": 0.0, "O": 0.39, "Hf": 0.61, "B": 0.0, "Lu": 0.0}, "threshold_shift_V": -0.713, "largest_force_left_eV_per_angstrom": 0.115, "dopants": {"B": {"effective_coordination_number": 2.97, "oxygen_bond_angstrom": 1.374, "share_of_its_oxygens_on_Si": 0.12, "share_of_its_oxygens_on_Hf": 0.62}, "Lu": {"effective_coordination_number": 5.22, "oxygen_bond_angstrom": 2.192, "share_of_its_oxygens_on_Si": 0.3, "share_of_its_oxygens_on_Hf": 0.6}}, "Si_O_Si_bridges": 45, "oxygens_on_one_Si": 6, "O_O_bonds": 0}, "structure_from_the_learned_potentials": {"cell_angstrom": [10.5, 10.5, 29.0], "elements": "Si Si Si Si O Si O O O O O O O O Si O Si O O O O Si Si O Si O Si Si O Si O Si O O Si O O Si Si O Si O O O Si O Si O O O O O O O O Si O O O Si O O O O O O Si O O O Si O O O O Hf Hf Hf O O Hf O Hf O Hf O O Hf O O Hf Hf O O Hf Hf O O Hf Hf O O O O Hf O O Hf O Hf O O Hf O O O O O O O Hf O O O O Hf Hf O O O O O Hf Hf O O O O O O O O Hf Hf O O O B O O O O Lu O O O B Lu O B O B B B", "tags": "10110101010010101001100110010000001010010001110011011111001011010101111012222222211112211112212111111122111221212121221211121121221112221212222211111111111111111111", "positions_angstrom": [[5.401, 10.372, 11.894], [0.029, 0.477, 6.446], [5.627, 2.897, 12.387], [1.365, 0.894, 10.025], [0.359, 4.674, 5.807], [9.3, 2.369, 11.206], [9.82, 3.483, 7.829], [8.357, 1.191, 11.758], [0.684, 6.24, 8.017], [6.791, 9.548, 12.058], [0.181, 1.954, 5.795], [3.672, 9.9, 8.098], [10.468, 7.25, 10.523], [10.15, 7.222, 5.818], [4.58, 3.949, 9.75], [7.643, 7.976, 5.896], [10.363, 6.035, 9.411], [6.54, 6.491, 7.694], [8.519, 3.264, 5.526], [5.103, 10.424, 10.278], [1.504, 8.772, 12.301], [5.299, 6.483, 8.706], [2.772, 0.63, 7.497], [7.057, 3.437, 12.964], [8.279, 10.075, 11.722], [7.267, 3.893, 7.748], [9.726, 9.904, 8.967], [1.851, 4.75, 11.196], [4.418, 3.445, 8.197], [9.18, 8.419, 6.323], [9.658, 9.838, 5.647], [4.358, 3.107, 6.627], [4.987, 6.878, 5.615], [2.139, 1.494, 8.725], [0.787, 7.354, 11.962], [1.559, 10.446, 6.655], [4.11, 9.622, 12.569], [0.732, 6.16, 6.387], [6.57, 6.749, 6.106], [5.315, 8.015, 9.232], [3.713, 6.039, 6.278], [9.44, 8.628, 7.942], [3.912, 6.239, 7.882], [5.414, 3.009, 10.751], [4.334, 9.264, 9.426], [3.11, 8.707, 10.327], [8.556, 4.02, 8.703], [9.779, 0.637, 7.891], [5.594, 1.276, 12.618], [10.321, 7.216, 13.267], [2.232, 6.563, 5.885], [0.185, 1.874, 10.519], [5.412, 5.355, 9.819], [9.236, 9.497, 12.88], [8.48, 3.231, 10.121], [9.699, 8.498, 14.091], [7.074, 5.351, 5.455], [8.817, 5.601, 9.026], [9.858, 3.026, 12.63], [9.993, 3.36, 6.218], [0.552, 4.776, 10.218], [4.433, 3.559, 13.189], [3.708, 4.437, 5.93], [0.693, 9.961, 9.639], [3.584, 1.677, 6.538], [1.64, 3.763, 12.474], [7.146, 3.866, 6.124], [3.1, 4.239, 10.346], [2.355, 0.573, 11.262], [8.654, 9.769, 10.162], [2.759, 9.537, 11.671], [5.812, 2.971, 5.893], [1.713, 10.452, 17.135], [0.627, 6.557, 23.492], [7.63, 6.556, 23.485], [4.13, 10.438, 22.014], [5.879, 2.602, 23.115], [7.629, 10.44, 22.016], [5.879, 4.073, 21.722], [9.382, 6.601, 21.529], [9.378, 2.602, 23.121], [5.858, 8.071, 16.505], [5.79, 6.745, 19.436], [7.643, 0.096, 19.831], [0.901, 8.474, 16.904], [5.88, 6.6, 21.529], [9.38, 4.073, 21.731], [8.282, 3.271, 14.522], [3.798, 1.392, 15.706], [7.794, 2.468, 19.057], [7.728, 8.521, 16.84], [7.63, 5.188, 22.012], [7.625, 3.75, 23.542], [0.234, 2.781, 19.122], [0.63, 5.19, 22.017], [3.916, 4.198, 18.145], [4.045, 5.255, 19.895], [7.415, 7.741, 18.766], [9.371, 1.29, 19.413], [2.348, 0.184, 19.038], [3.687, 4.733, 16.047], [8.975, 1.431, 15.163], [2.376, 1.353, 21.532], [2.378, 9.326, 21.731], [9.213, 6.618, 19.306], [0.557, 0.118, 19.887], [4.275, 7.894, 19.732], [0.627, 10.44, 22.018], [5.881, 1.35, 21.532], [2.571, 6.857, 19.462], [2.376, 6.604, 21.534], [9.614, 0.942, 17.343], [4.129, 5.188, 22.013], [2.59, 2.282, 18.697], [4.131, 6.555, 23.487], [1.078, 6.601, 16.303], [9.378, 9.324, 21.726], [4.13, 3.748, 23.54], [4.182, 0.198, 19.91], [5.88, 9.322, 21.725], [5.902, 1.084, 19.226], [3.908, 7.167, 15.528], [7.602, 5.397, 19.884], [0.629, 1.307, 23.492], [5.404, 2.948, 18.607], [7.286, 4.09, 18.05], [2.379, 2.602, 23.118], [9.67, 8.132, 17.8], [7.628, 8.998, 23.542], [0.626, 9.0, 23.543], [9.157, 5.172, 17.836], [1.932, 8.572, 18.67], [0.304, 4.822, 16.602], [2.378, 7.852, 23.119], [4.13, 8.997, 23.541], [0.629, 3.75, 23.545], [9.634, 4.558, 15.036], [7.629, 1.307, 23.491], [4.087, 9.527, 15.81], [4.128, 1.306, 23.486], [2.379, 4.074, 21.728], [9.379, 1.353, 21.535], [5.88, 7.85, 23.115], [9.378, 7.851, 23.115], [1.282, 3.155, 16.063], [7.631, 10.455, 16.545], [0.595, 6.208, 19.773], [1.482, 3.117, 18.756], [5.094, 0.412, 17.497], [8.531, 8.004, 15.096], [1.95, 6.221, 11.872], [5.747, 5.378, 17.924], [0.72, 1.136, 15.689], [3.393, 6.316, 17.666], [1.792, 4.404, 18.323], [7.277, 3.486, 16.176], [0.736, 2.855, 12.951], [3.126, 3.06, 14.669], [1.227, 1.909, 13.754], [3.649, 6.098, 16.332], [0.24, 9.326, 15.101], [4.364, 0.32, 16.336], [4.632, 8.288, 15.964], [8.656, 0.804, 16.365]]}, "structure_after_r2SCAN": {"cell_angstrom": [10.5, 10.5, 29.0], "elements": "Si Si Si Si O Si O O O O O O O O Si O Si O O O O Si Si O Si O Si Si O Si O Si O O Si O O Si Si O Si O O O Si O Si O O O O O O O O Si O O O Si O O O O O O Si O O O Si O O O O Hf Hf Hf O O Hf O Hf O Hf O O Hf O O Hf Hf O O Hf Hf O O Hf Hf O O O O Hf O O Hf O Hf O O Hf O O O O O O O Hf O O O O Hf Hf O O O O O Hf Hf O O O O O O O O Hf Hf O O O B O O O O Lu O O O B Lu O B O B B B", "tags": "10110101010010101001100110010000001010010001110011011111001011010101111012222222211112211112212111111122111221212121221211121121221112221212222211111111111111111111", "positions_angstrom": [[5.342, 10.367, 11.887], [0.029, 0.477, 6.446], [5.512, 2.879, 12.295], [1.346, 0.895, 10.018], [0.359, 4.674, 5.807], [9.232, 2.338, 11.145], [9.82, 3.483, 7.829], [8.311, 1.166, 11.733], [0.684, 6.24, 8.017], [6.723, 9.537, 12.02], [0.181, 1.954, 5.795], [3.672, 9.9, 8.098], [10.471, 7.271, 10.481], [10.15, 7.222, 5.818], [4.544, 3.956, 9.73], [7.643, 7.976, 5.896], [10.355, 6.043, 9.4], [6.54, 6.491, 7.694], [8.519, 3.264, 5.526], [5.049, 10.428, 10.275], [1.467, 8.765, 12.299], [5.299, 6.483, 8.706], [2.772, 0.63, 7.497], [6.926, 3.495, 12.78], [8.198, 10.053, 11.642], [7.267, 3.893, 7.748], [9.726, 9.904, 8.967], [1.822, 4.766, 11.175], [4.418, 3.445, 8.197], [9.18, 8.419, 6.323], [9.658, 9.838, 5.647], [4.358, 3.107, 6.627], [4.987, 6.878, 5.615], [2.139, 1.494, 8.725], [0.762, 7.351, 11.933], [1.559, 10.446, 6.655], [4.066, 9.603, 12.561], [0.732, 6.16, 6.387], [6.57, 6.749, 6.106], [5.301, 8.012, 9.24], [3.713, 6.039, 6.278], [9.44, 8.628, 7.942], [3.912, 6.239, 7.882], [5.334, 2.929, 10.664], [4.309, 9.253, 9.429], [3.075, 8.698, 10.318], [8.556, 4.02, 8.703], [9.779, 0.637, 7.891], [5.531, 1.272, 12.609], [10.26, 7.144, 13.19], [2.232, 6.563, 5.885], [0.145, 1.862, 10.494], [5.401, 5.346, 9.815], [9.174, 9.385, 12.706], [8.41, 3.191, 10.075], [9.521, 8.396, 13.951], [7.074, 5.351, 5.455], [8.817, 5.601, 9.026], [9.743, 3.099, 12.515], [9.993, 3.36, 6.218], [0.522, 4.777, 10.205], [4.288, 3.544, 13.043], [3.708, 4.437, 5.93], [0.68, 9.953, 9.65], [3.584, 1.677, 6.538], [1.544, 3.77, 12.445], [7.146, 3.866, 6.124], [3.069, 4.258, 10.328], [2.337, 0.568, 11.248], [8.58, 9.797, 10.082], [2.718, 9.525, 11.664], [5.812, 2.971, 5.893], [1.41, 10.398, 16.974], [0.2, 6.38, 23.189], [7.203, 6.379, 23.182], [3.703, 10.261, 21.712], [5.452, 2.425, 22.812], [7.202, 10.263, 21.713], [5.452, 3.896, 21.419], [8.955, 6.424, 21.226], [8.952, 2.425, 22.819], [5.502, 8.058, 16.035], [5.339, 6.597, 19.136], [7.26, -0.056, 19.511], [0.501, 8.457, 16.798], [5.454, 6.423, 21.226], [8.953, 3.896, 21.428], [8.11, 3.26, 14.332], [3.404, 1.361, 15.517], [7.406, 2.342, 18.815], [7.345, 8.439, 16.524], [7.203, 5.01, 21.709], [7.198, 3.573, 23.239], [-0.131, 2.703, 18.872], [0.203, 5.012, 21.715], [3.564, 4.075, 17.842], [3.662, 5.091, 19.595], [6.932, 7.602, 18.404], [8.986, 1.165, 19.12], [1.955, 0.124, 18.864], [3.315, 4.713, 15.76], [8.795, 1.401, 14.896], [1.949, 1.176, 21.229], [1.951, 9.149, 21.428], [8.762, 6.55, 19.024], [0.114, -0.026, 19.614], [3.837, 7.722, 19.555], [0.2, 10.263, 21.715], [5.454, 1.173, 21.229], [2.145, 6.703, 19.158], [1.949, 6.427, 21.231], [9.315, 0.826, 17.079], [3.702, 5.011, 21.71], [2.229, 2.229, 18.469], [3.704, 6.378, 23.185], [0.737, 6.588, 16.24], [8.952, 9.147, 21.423], [3.703, 3.57, 23.237], [3.815, 0.06, 19.609], [5.453, 9.145, 21.422], [5.536, 0.959, 18.934], [3.494, 7.13, 15.224], [7.162, 5.283, 19.591], [0.202, 1.13, 23.19], [5.04, 2.824, 18.306], [6.917, 3.97, 17.802], [1.952, 2.425, 22.815], [9.231, 8.121, 17.612], [7.201, 8.821, 23.24], [0.199, 8.823, 23.24], [8.764, 5.091, 17.586], [1.565, 8.496, 18.51], [-0.028, 4.794, 16.434], [1.951, 7.675, 22.816], [3.703, 8.82, 23.239], [0.203, 3.573, 23.242], [9.34, 4.648, 14.84], [7.203, 1.13, 23.188], [3.666, 9.496, 15.515], [3.702, 1.128, 23.184], [1.952, 3.897, 21.426], [8.952, 1.176, 21.232], [5.453, 7.673, 22.812], [8.951, 7.674, 22.812], [0.937, 3.137, 15.824], [7.379, 10.362, 16.145], [0.148, 6.162, 19.436], [1.122, 3.059, 18.537], [4.816, 0.305, 17.175], [8.296, 7.879, 14.86], [1.938, 6.229, 11.85], [5.374, 5.227, 17.595], [0.511, 1.072, 15.487], [3.13, 6.273, 17.406], [1.441, 4.366, 18.123], [7.039, 3.356, 15.939], [0.594, 2.843, 12.82], [2.859, 3.054, 14.422], [1.045, 1.819, 13.53], [3.307, 6.072, 16.059], [-0.02, 9.283, 14.962], [4.0, 0.254, 16.071], [4.238, 8.258, 15.599], [8.408, 0.718, 16.046]]}, "run_times": ["melt and quench of 2 cells with the learned potential PET-MAD, 64 runs (164 atoms): 1,990 to 3,538 s each on 4 vCPUs (AMD EPYC, Intel Xeon).", "r²SCAN relaxation, 128 runs (164 atoms): 103 to 1,039 s each on 16 vCPUs (AMD EPYC, Intel Xeon).", "HSE06 single point, 4 runs (164 atoms): 439 to 869 s each on 16 vCPUs (AMD EPYC, Intel Xeon)."]}